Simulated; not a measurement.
{"property": "XPS core-level shifts at a defect", "host": "In₀.₅Ga₀.₅As, with In and Ga in alternate (001) planes (the real alloy is mostly random)", "formula": "InGaAs2", "space_group": "P-4m2", "defect": "C on a site of As", "symbol": "C_As(-1)", "charge": -1, "series": ["Core-level shifts of the host's atoms around a guest on a site of As in In₀.₅Ga₀.₅As, with In and Ga in alternate (001) planes (the real alloy is mostly random)"], "method": "Every value is calculated by DFT, and not measured, in the plane-wave PAW program VASP 6.6.1. The cell has 216 sites, on a lattice from r²SCAN in our DFT code, with one mean-value k-point, a cutoff of 410 eV, a finer grid for the density than usual and the PAW files As_GW, C, Ga_GW and In. The Ga that gets a hole has Ga_d_GW instead, whose d shell is in the valence, both with the hole and without, but not in the relaxation or the table of atoms. The In that gets a hole has In_d instead, whose d shell is in the valence, both with the hole and without, but not in the relaxation or the table of atoms. The start is the lowest state of this charge in an earlier search of many sites, shapes and spins, in r²SCAN and HSE06. Its relaxation is in the meta-GGA r²SCAN, as a closed shell. That state's bonds, charges and core levels are used to choose at most three atoms, within 5.5 Å of the defect. On that structure, r²SCAN, the screened hybrid HSE06 and the GGA PBEsol give each one's binding energy as the difference of two total energies (ΔSCF), without and with a whole core hole. Its electron leaves the cell, the valence electrons relax, and the atoms and the other core electrons are held. The hole has no spin, and there is no spin–orbit coupling. Such an energy holds a constant of the PAW file, so only its shift is given, from a reference in the same supercell. Our own code aligns each cell with the perfect one by its far atoms' core levels, and takes out the potential of a charged defect's images, as Kumagai and Oba's point charges (Phys. Rev. B 89, 195205) in the crystal's calculated static permittivity. Bader charges are from critic2, with the smooth valence density summed in the whole density's basins, so they can differ from all-electron ones. The warm-ups start from neutral atoms' density, which in a charged cell draws a harmless warning from VASP's mixer (BRMIX).", "definitions": "A positive shift is to a higher binding energy. It's that between two peaks of one sample, with one Fermi level, in the limit of few defects. A defect that moves the Fermi level also moves all the peaks together, which isn't counted. A charged defect's own potential is counted, with no screening by free carriers or by a nearby defect of the other sign. The initial-state part is from the Kohn–Sham core level in the ground state, and the screening part is the rest, which is negative where the electrons screen the hole better than at the reference. The final state is the one that an SCF with a closed shell reached, and there are no satellites, widths or intensities. Few atoms lie beside a dilute defect, so a shift doesn't show that its peak could be seen. A small v is a vacancy.", "lab_check": "This method missed its lab check, whose mark was a mean miss of 25%. On 36 shifts of a host's atom with one or two known bonds changed, r²SCAN's mean miss was 0.63 eV, or 56% of the measured shifts' mean size (59% in HSE06 and 52% in PBEsol). Of the 34 that were measured at 0.3 eV or more, it gave 33 the right sign and 1 almost no shift, but it gave the smaller shift of Si–H in silicon the wrong sign. All are lines of O, C, Si, Ge or As, so no metal's line was checked, and none was measured at a lone defect in a bulk crystal. They are of the same bond at a surface, at an interface or in a film, where its strain, screening and charge differ. Our shift was too large in 13 of the 14 where our defect was charged (mostly O–H), and too small in 15 of the 22 where it was neutral. On 6 shifts between two forms of a guest, mostly in heavily doped or implanted samples, r²SCAN's mean miss was 2.55 eV (89%), with every sign right. Most of that miss is from two shifts in SiO₂ between forms of opposite charge, which it made about 2.5 times too large.", "known_error": "In our tests in r²SCAN, a cell about twice as large moved 35 shifts at 16 charged defects by a mean 0.02 eV (1.5% of their mean size) and at most 0.08, and 12 shifts at 6 neutral ones by a mean 0.04 eV (6%) and at most 0.15, at a deep defect in silicon. A cutoff of 600 eV with harder PAW files for the light elements moved 20 shifts by a mean 0.01 eV (0.7%). Like atoms' core levels in the perfect cells differ by up to 0.04 eV, and mostly by under 0.01, so a shift of under 0.1 eV means little. Searching 61 defects again, with three times the random moves, found a lower state at 7 of their 183 stable charges (4%).", "notes": ["C's own line isn't given, as this defect is the reference for C's other forms in this crystal.", "With one k-point, atoms that should be alike beside a deep defect in silicon can differ in their places and shifts, and the most shifted of them is the one given. This host's narrow gap probably gives it the same error.", "This PAW file for As freezes the shallow 3d shell that holds the hole, which can put its shifts off, above all beside O or F. "], "lines": [{"line": "Ga 2p", "atom": "Ga2", "which": "the Ga whose bonds the defect changes most, or one of several such, which is on or near a site of its own, 2.0 Å from the nearest part of the defect", "neighbours_in_r²SCAN": "1 C at 2.03 Å and 3 As at 2.54 to 2.57 Å", "Bader_charge_in_r²SCAN_e": 0.83, "against": "the line of Ga in the perfect crystal", "shift_eV": {"r²SCAN": -0.36, "HSE06": -0.36, "PBEsol": -0.33}, "agreement_between_methods": "The three methods agree on the sign. They span 0.03 eV, or 9% of their mean size.", "parts_in_r²SCAN_eV": {"initial_state": -0.41, "screening": 0.05}, "alignment_and_images_included_in_r²SCAN_eV": -0.18, "reference_sites_in_r²SCAN": [{"neighbours": "4 As at 2.48 Å", "Bader_charge_e": 0.68}]}, {"line": "As 3d", "atom": "As11", "which": "of the As at and around the defect, the one with the largest initial-state shift, which is on or near a site of its own, 4.0 Å from the nearest part of the defect", "neighbours_in_r²SCAN": "2 Ga at 2.50 to 2.57 Å and 2 In at 2.62 Å", "Bader_charge_in_r²SCAN_e": -0.71, "against": "the line of As in the perfect crystal", "shift_eV": {"r²SCAN": -0.29, "HSE06": -0.3, "PBEsol": -0.27}, "agreement_between_methods": "The three methods agree on the sign. They span 0.03 eV, or 10% of their mean size.", "parts_in_r²SCAN_eV": {"initial_state": -0.27, "screening": -0.02}, "alignment_and_images_included_in_r²SCAN_eV": -0.18, "reference_sites_in_r²SCAN": [{"neighbours": "2 Ga at 2.48 Å and 2 In at 2.63 Å", "Bader_charge_e": -0.69}]}, {"line": "In 3d", "atom": "In4", "which": "the In whose bonds the defect changes most, or one of several such, which is on or near a site of its own, 2.3 Å from the nearest part of the defect", "neighbours_in_r²SCAN": "1 C at 2.26 Å and 3 As at 2.66 to 2.69 Å", "Bader_charge_in_r²SCAN_e": 0.82, "against": "the line of In in the perfect crystal", "shift_eV": {"r²SCAN": -0.3, "HSE06": -0.31, "PBEsol": -0.28}, "agreement_between_methods": "The three methods agree on the sign. They span 0.03 eV, or 10% of their mean size.", "parts_in_r²SCAN_eV": {"initial_state": -0.35, "screening": 0.05}, "alignment_and_images_included_in_r²SCAN_eV": -0.18, "reference_sites_in_r²SCAN": [{"neighbours": "4 As at 2.63 Å", "Bader_charge_e": 0.71}]}], "structure_in_r²SCAN": {"shape": "One C lies on a 4-fold site of As, with 2 Ga at 2.03 Å and 2 In at 2.26 Å.", "largest_force_eV_per_Å": 0.03, "triplet_above_the_closed_shell_at_this_structure_and_k_point_eV": 1.15, "nearest_and_most_shifted_atoms": {"columns": "atom, x, y and z (Å from the defect's middle), Bader charge (e), and initial-state shift (eV; As 3d, Ga 2p and In 3d) from its own site in the perfect crystal, or for one of the defect's own atoms from its reference. The initial-state shifts of Ga and In are rough here, with the d shell frozen, which has moved them by up to 0.6 eV, or more than their size", "rows": ["C1 0.000 0.000 0.000 -1.20 –", "Ga2 1.703 -0.005 1.109 +0.83 -0.40", "Ga3 -1.702 -0.006 1.109 +0.83 -0.40", "In4 0.000 1.781 -1.385 +0.82 -0.27", "In5 0.000 -1.783 -1.385 +0.82 -0.27", "As6 -2.030 2.015 2.612 -0.70 -0.26", "As7 2.030 2.015 2.612 -0.70 -0.26", "As8 2.028 -2.025 2.611 -0.70 -0.26", "As9 -2.028 -2.025 2.611 -0.70 -0.26", "As10 4.018 -0.001 -0.002 -0.71 -0.27", "As11 -4.017 -0.001 -0.003 -0.71 -0.27", "As12 0.001 4.077 -0.042 -0.70 -0.24", "As13 0.000 -4.078 -0.040 -0.70 -0.24", "As14 -1.999 2.040 -3.159 -0.71 -0.25", "As15 2.000 2.041 -3.159 -0.71 -0.25", "As16 2.000 -2.047 -3.159 -0.71 -0.25"]}, "primitive_cell_Å": ["4.1530 0.0000 0.0000", "0.0000 4.1530 0.0000", "0.0000 0.0000 5.9224"], "supercell_matrix": [[3, -3, 0], [3, 3, 0], [0, 0, 3]], "nearest_image_Å": 17.6}, "run_times": ["r²SCAN relaxation in VASP, with core levels and a triplet's single point (216 atoms): 2,960 s on 16 vCPUs (AMD EPYC).", "r²SCAN relaxation of the perfect cell in VASP, with core levels (216 atoms): 1,506 s on 16 vCPUs (AMD EPYC).", "r²SCAN single point in VASP, and its Bader charges in critic2, 2 runs (216 atoms): 931 to 1,553 s each on 16 vCPUs (AMD EPYC, Intel Xeon).", "r²SCAN single points without a core hole and with each, in VASP, from a semilocal warm-up, 6 runs (216 atoms): 770 to 2,804 s each on 16 vCPUs (AMD EPYC).", "HSE06 single point without a core hole, in VASP, from a semilocal warm-up, 6 runs (216 atoms): 2,165 to 3,708 s each on 16 vCPUs (AMD EPYC).", "HSE06 single point with a core hole, in VASP, from a semilocal warm-up, 6 runs (216 atoms): 2,270 to 3,710 s each on 16 vCPUs (AMD EPYC).", "PBEsol single points without a core hole and with each, in VASP, from a semilocal warm-up, 6 runs (216 atoms): 593 to 1,661 s each on 16 vCPUs (AMD EPYC, Intel Xeon).", "PBEsol single point without a core hole, in VASP, from a semilocal warm-up (216 atoms): 262 s on 16 vCPUs (AMD EPYC)."]}